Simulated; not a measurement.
{"film": "amorphous LaAlO₃", "guest": "Sr", "charge": "+2", "method": "Plane-wave PAW DFT in our DFT code, at Γ, in fixed periodic cells with one added atom of the guest. Many starts were proposed by a learned potential, and r²SCAN found every structure here, with a cutoff of 330 eV, coarse grids and a held total spin. Energies are single points at those structures, with a free spin and the program's search for lower electronic states, in r²SCAN, r²SCAN+rVV10 and PBEsol at 570 eV, and in HSE06 and DD-PBE0 at 510 eV. (The cutoffs are smooth, and the program's warnings quote their upper ends, 10% higher.) Another method may prefer another site, spin or path than r²SCAN's. DD-PBE0 is PBE0 with 1/ε∞ of exact exchange, here 0.29. A full shell with a wide gap was tested for a magnetic state only in r²SCAN. There is no spin–orbit coupling, and no thermal or zero-point term. A cell's highest filled and lowest empty Kohn–Sham levels are given where they lie at the guest, shifted for its images, which can put them outside the gap.", "cells": "The film is modelled by 6 periodic cells, with no surface, which were chosen from 8 for a low energy and a wide gap. First the learned potential PET-MAD-S 1.6 quenched them from the melt at a median rate of about 60 K/ps, with springs to keep hot anions from pairing. r²SCAN, in an earlier build of our DFT code, then aged each by keeping whichever of over 100 local disturbances lowered it, and r²SCAN+rVV10 relaxed it to zero stress. This record uses 2 of them.", "check_against_measurements": "This film and charge haven't been checked. In the method's main check, which it missed, singly charged ions' barriers in SiO₂ and As₂Se₃ were about a quarter too low. Six looser comparisons were from 56% too low to 31% too high, and four disputed or doubtful measurements were missed by factors of 2 to 9.", "known_errors": "Cells' barriers scatter by a median 21% of their mean. A missed chain leaves a barrier too high, and a missed site too low. Searched twice as hard from another seed, 11 barriers under 2.8 eV moved by a mean of 7% (37% at worst). Higher ones are usually too high: 11 moved by a mean of 12% (39% at worst), mostly downwards. The RPA, at r²SCAN's structures, differed from 113 full shells' barriers by a mean of 4%, and VASP's r²SCAN from 14 barriers by 1%. In cells four times as large, 9 barriers at charge +1 moved by a mean of 1.4%, and 3 other saddles weren't found again. Real films have rarer and deeper traps, and other defects, than a few small cells do.", "film_alone": {"atoms_in_a_cell": {"Al": 21, "La": 21, "O": 63}, "density_g_per_cm3": 4.99, "r²SCAN_permittivity_at_Γ_as_a_median_of_three_cells": {"static": 16.14, "optical": 3.48}, "gap_at_Γ_eV": {"r²SCAN": 4.15, "r²SCAN+rVV10": 4.06, "PBEsol": 3.61, "HSE06": 5.2, "DD-PBE0": 6.3}}, "definitions": "A cell's barrier is the highest top on the lowest chain of hops found that takes the guest from its lowest site to a site at least 10 Å away, and counts from the lowest site. The search, in r²SCAN, pulled the guest from the low sites in many directions, ran elastic bands between some of them, converged the saddles that mattered, and relaxed to both sides of each. The other methods were run only at the first site and r²SCAN's one or two highest tops, so they can miss their own highest. It's that atom's own barrier, with no field and no other defect. The charge is the whole cell's, and the barrier has no correction for its images. The film's strain energy is that of its atoms as they stand, with the guest taken away, over the untouched film. Its lasting change compares the last site with the first, each emptied and relaxed. Two of the film's atoms count as bonded up to 0.33 Å over their covalent radii's sum, unless both are Si, Ge, B or P and they share two or more N, O or C neighbours. A bond is listed as broken or made only if their distance also changes by over 0.5 Å, and a metal's contacts with metals, Si or Ge aren't listed.", "this_charge's_mean_energy_over_the_stablest_at_mid-gap_eV": {"r²SCAN": 0.0, "HSE06": 0.0}, "mean_barrier_eV": {"r²SCAN": 3.8, "r²SCAN+rVV10": 3.79, "PBEsol": 3.46, "HSE06": 3.75, "DD-PBE0": 3.78}, "methods_spread_percent_of_r²SCAN's": 9, "methods_agree_on_the_cells'_order": false, "rates": {"about": "log₁₀ of the rate a second of such a move, from each method's mean barrier, with an assumed prefactor of 10¹³ a second, no field, and the film and the charge unchanged. An error of 0.2 eV is 1.5 powers of ten at 400 °C.", "100 °C": {"r²SCAN": -38.3, "r²SCAN+rVV10": -38.2, "PBEsol": -33.7, "HSE06": -37.6, "DD-PBE0": -38.1, "r²SCAN's_slowest_and_fastest_cells": [-38.5, -38.2]}, "400 °C": {"r²SCAN": -15.5, "r²SCAN+rVV10": -15.4, "PBEsol": -12.9, "HSE06": -15.1, "DD-PBE0": -15.3, "r²SCAN's_slowest_and_fastest_cells": [-15.5, -15.4]}}, "by_cell": {"cell 1": {"search": "4 paths that a learned potential proposed, 165 pulls and 15 bands met 72 sites and 20 converged saddles, in 9,053 force calls, of which the last 4,893 gained little or nothing.", "barrier_eV": {"r²SCAN": 3.81, "r²SCAN+rVV10": 3.84, "PBEsol": 3.42, "HSE06": 3.74, "DD-PBE0": 3.79}, "r²SCAN": {"lowest_site": {"film's_bonds_changed": {"broken": {"Al–O": 2, "La–O": 10}, "made": {"Al–O": 1, "La–O": 14}}, "neighbours_Å": "O 2.33, O 2.43, O 2.52, O 2.55, O 2.64, O 3.12, O 3.12", "guest's_Bader_charge_e": 1.6, "cell's_moment_μB": 0, "film's_strain_energy_eV": 2.61, "atoms_within_3.6_Å_of_the_guest_xyz": "O -0.46 -1.84 -1.34; O 0.26 -0.60 2.34; O -0.82 2.03 1.25; O -0.86 1.05 -2.16; O -2.64 -0.04 -0.05; O 2.01 -2.28 0.72; O 1.12 2.66 -1.18; Al 1.79 -1.46 2.25; Al 0.59 1.86 -2.68; La 1.30 2.44 2.00; La -2.20 2.59 -0.50; O 2.09 0.87 -2.62; La -2.46 -0.71 -2.50; Al -1.34 -3.24 -0.79"}, "highest_top": {"distance_from_the_lowest_site_Å": 5.7, "film's_bonds_changed_since_then": {"broken": {"Al–O": 1, "La–O": 20}, "made": {"Al–O": 2, "La–O": 15}}, "neighbours_Å": "O 2.34, O 2.42, O 2.45, O 2.49, O 2.65, O 2.75, O 3.09, La 3.12, La 3.25", "guest's_Bader_charge_e": 1.52, "cell's_moment_μB": 0, "film's_strain_energy_eV": 5.37, "atoms_within_3.6_Å_of_the_guest_xyz": "O 2.14 -0.30 -0.91; O -0.45 -2.38 -0.01; O -0.10 1.80 -1.66; O -2.47 -0.16 -0.27; O 1.65 -0.27 2.06; O -1.38 0.90 2.20; Al -2.59 1.07 0.98; Al -0.53 3.00 -0.44; O 0.53 2.90 0.92; La 2.55 1.68 0.64; La 2.02 -2.52 0.17; La -0.57 -1.45 2.85; O -2.21 2.42 -0.08; La -2.19 0.70 -2.44"}, "hops": [{"top_eV": 3.25, "neighbours_at_the_top_Å": "O 2.29, O 2.33, O 2.46, O 2.55, O 2.55, O 2.74", "next_site_eV": 2.7, "neighbours_there_Å": "O 2.33, O 2.37, O 2.46, O 2.49, O 2.52, O 2.57, O 2.94", "guest_moves_Å": 4.1, "film's_largest_move_Å": 2.6}, {"top_eV": 2.97, "neighbours_at_the_top_Å": "O 2.35, O 2.39, O 2.51, O 2.52, O 2.63, O 2.83, O 2.83, O 2.91", "next_site_eV": 1.56, "neighbours_there_Å": "O 2.32, O 2.44, O 2.46, O 2.46, O 2.54, O 2.55, O 3.12", "guest_moves_Å": 0.1, "film's_largest_move_Å": 2.8, "lesser_sites_passed": 2}, {"top_eV": 3.81, "neighbours_at_the_top_Å": "O 2.34, O 2.42, O 2.45, O 2.49, O 2.65, O 2.75, O 3.09, La 3.12, La 3.25", "next_site_eV": 2.26, "neighbours_there_Å": "O 2.38, O 2.39, O 2.49, O 2.56, O 2.67, O 2.80, La 3.17", "guest_moves_Å": 4.0, "film's_largest_move_Å": 2.4, "lesser_sites_passed": 4}, {"top_eV": 2.61, "neighbours_at_the_top_Å": "O 2.30, O 2.41, O 2.52, O 2.61, O 2.63, O 3.04", "next_site_eV": 0.41, "neighbours_there_Å": "O 2.39, O 2.47, O 2.50, O 2.50, O 2.59, O 2.75, O 2.85", "guest_moves_Å": 0.8, "film's_largest_move_Å": 2.7, "lesser_sites_passed": 1}, {"top_eV": 3.34, "neighbours_at_the_top_Å": "O 2.23, O 2.42, O 2.49, O 2.67, O 2.85, La 2.91", "next_site_eV": 2.66, "neighbours_there_Å": "O 2.44, O 2.46, O 2.58, O 2.58, O 2.68, O 2.77, O 2.86, La 3.16", "guest_moves_Å": 4.3, "film's_largest_move_Å": 2.2, "lesser_sites_passed": 3}, {"top_eV": 3.46, "neighbours_at_the_top_Å": "O 2.23, O 2.38, O 2.56, O 2.61, Al 2.69, O 2.74, O 2.90, O 3.02, La 3.09, O 3.19", "next_site_eV": 0.63, "neighbours_there_Å": "O 2.37, O 2.49, O 2.50, O 2.56, O 2.57, O 2.96", "guest_moves_Å": 4.7, "film's_largest_move_Å": 3.1, "lesser_sites_passed": 1}], "film's_bonds_changed_at_the_end": {"broken": {"Al–O": 1, "La–O": 10}, "made": {"La–O": 9}}, "lasting_change_in_the_film_eV": 1.91}}, "cell 2": {"search": "3 paths that a learned potential proposed, 165 pulls and 8 bands met 77 sites and 22 converged saddles, in 8,601 force calls, of which the last 4,682 gained little or nothing.", "barrier_eV": {"r²SCAN": 3.79, "r²SCAN+rVV10": 3.75, "PBEsol": 3.5, "HSE06": 3.76, "DD-PBE0": 3.76}, "r²SCAN": {"lowest_site": {"film's_bonds_changed": {"broken": {"Al–O": 3, "La–O": 11}, "made": {"Al–O": 3, "La–O": 8}}, "neighbours_Å": "O 2.46, O 2.46, O 2.51, O 2.53, O 2.58, O 2.71, O 2.89", "guest's_Bader_charge_e": 1.6, "cell's_moment_μB": 0, "film's_strain_energy_eV": 2.84, "atoms_within_3.6_Å_of_the_guest_xyz": "O -1.69 1.73 -0.44; O 0.13 -0.02 -2.46; O 1.72 0.88 1.61; O -0.37 -2.37 -0.80; O 0.69 -1.77 1.74; O -2.42 -0.55 1.08; O 1.97 1.82 -1.08; Al 2.10 -0.77 2.15; Al -3.07 0.72 -0.03; Al 2.63 1.87 0.50; O -0.69 0.60 3.18; Al -1.97 -0.52 2.84; O 3.10 -1.50 0.94; La -1.24 1.87 -2.80"}, "highest_top": {"distance_from_the_lowest_site_Å": 6.7, "film's_bonds_changed_since_then": {"broken": {"Al–O": 3, "La–O": 9}, "made": {"Al–O": 3, "La–O": 13}}, "neighbours_Å": "O 2.23, O 2.34, O 2.38, O 2.68, O 3.08", "guest's_Bader_charge_e": 1.6, "cell's_moment_μB": 0, "film's_strain_energy_eV": 5.37, "atoms_within_3.6_Å_of_the_guest_xyz": "O -1.25 -0.98 -1.57; O 0.87 1.93 1.00; O -1.22 -0.53 1.97; O 2.49 0.40 -0.90; O -2.52 1.64 -0.65; La 1.32 2.44 -1.37; La -0.07 -2.56 1.77; Al 1.58 1.38 2.50; O 1.32 -0.30 3.04; Al -1.31 -2.64 -1.88; O -1.09 -3.34 -0.22; O -0.62 2.02 -2.85"}, "hops": [{"top_eV": 2.69, "neighbours_at_the_top_Å": "O 2.36, O 2.46, O 2.46, O 2.50, O 2.73, O 2.74, O 2.82", "next_site_eV": 2.12, "neighbours_there_Å": "O 2.37, O 2.46, O 2.47, O 2.52, O 2.60, O 2.84, O 2.86", "guest_moves_Å": 0.3, "film's_largest_move_Å": 1.9, "lesser_sites_passed": 1}, {"top_eV": 3.15, "neighbours_at_the_top_Å": "O 2.37, O 2.38, O 2.40, O 2.43, O 2.78, O 2.85", "next_site_eV": 1.67, "neighbours_there_Å": "O 2.38, O 2.43, O 2.48, O 2.54, O 2.56, O 2.78, O 3.01", "guest_moves_Å": 3.0, "film's_largest_move_Å": 1.2}, {"top_eV": 2.52, "neighbours_at_the_top_Å": "O 2.35, O 2.45, O 2.45, O 2.54, O 2.59, O 2.60, O 2.89", "next_site_eV": 1.1, "neighbours_there_Å": "O 2.32, O 2.39, O 2.43, O 2.56, O 2.56, O 2.71", "guest_moves_Å": 0.5, "film's_largest_move_Å": 1.7, "lesser_sites_passed": 1}, {"top_eV": 2.3, "neighbours_at_the_top_Å": "O 2.29, O 2.43, O 2.48, O 2.50, O 2.52, O 2.65, Al 2.77, O 2.98", "next_site_eV": 0.99, "neighbours_there_Å": "O 2.33, O 2.41, O 2.50, O 2.56, O 2.61, O 2.75, Al 2.77, O 2.86", "guest_moves_Å": 1.2, "film's_largest_move_Å": 1.7, "lesser_sites_passed": 2}, {"top_eV": 3.79, "neighbours_at_the_top_Å": "O 2.23, O 2.34, O 2.38, O 2.68, O 3.08", "next_site_eV": 1.58, "neighbours_there_Å": "O 2.35, O 2.37, O 2.40, O 2.42, O 2.62, O 2.92", "guest_moves_Å": 4.8, "film's_largest_move_Å": 1.6}, {"top_eV": 3.27, "neighbours_at_the_top_Å": "O 2.30, O 2.32, O 2.38, O 2.67, O 2.87, O 3.10, La 3.11", "next_site_eV": 3.01, "neighbours_there_Å": "O 2.45, O 2.46, O 2.52, O 2.64, O 2.71, O 2.75, O 2.75, O 2.79, La 3.34", "guest_moves_Å": 3.6, "film's_largest_move_Å": 1.7, "lesser_sites_passed": 3}], "film's_bonds_changed_at_the_end": {"broken": {"Al–O": 3, "La–O": 12}, "made": {"Al–O": 3, "La–O": 15}}, "lasting_change_in_the_film_eV": 0.09}}}, "doubts": ["Some of these results are doubtful; see the notes after them."], "notes_on_the_results": {"doubts": ["In cell 1 the guest leaves the film damaged, so a lower way probably exists, which may be a collective one."]}, "run_times": ["further relaxations at one charge, in r²SCAN at the searches' cutoff, in our DFT code, 2 runs (106 atoms): 75 to 87 s each on one H100.", "a stretch of the search for hops, in r²SCAN at the searches' cutoff, in our DFT code, 4 runs (106 atoms): 333 to 580 s each on one H100.", "searches for saddles and their ends with a learned potential, and not DFT, 4 runs (106 atoms): 415 to 484 s each on one shared H100.", "saddles from proposed paths, in r²SCAN at the searches' cutoff, in our DFT code, 2 runs (106 atoms): 112 to 119 s each on one H100.", "single points in r²SCAN, with the search for lower states, in our DFT code, 8 runs (105 to 106 atoms): 140 to 557 s each on 8 vCPUs (AMD EPYC 9755).", "single points in r²SCAN, then r²SCAN+rVV10, then PBEsol, with the search for lower states, in our DFT code, 4 runs (106 atoms): 118 to 180 s each on 8 vCPUs (AMD EPYC 9755).", "single points in HSE06, then DD-PBE0, with the search for lower states, in our DFT code, 4 runs (106 atoms): 18 to 32 s each on one H100.", "relaxations of the film with the guest taken out, in r²SCAN at the searches' cutoff, in our DFT code, 2 runs (105 atoms): 407 to 897 s each on 4 vCPUs (AMD EPYC 9755)."]}